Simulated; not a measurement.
{"formula": "Ca2Pt6GaB", "space_group": "R-3m", "property": "Bader charges", "method": {"name": "r²SCAN, with Bader's analysis of the density", "program": "our DFT code", "known_error": "In our tests on over 100 crystals, our DFT code's and VASP's mean charges of an element differed by 0.01 e in the median, and by about 0.3 e at most, in perchlorates, where our DFT code's match a calculation with all the electrons."}, "notes": ["A Bader charge is not an oxidation state: in a salt it's usually smaller, and in an alloy it also counts how the atoms share the space.", "Our own script averages the atoms' charges, and gives any maximum of the density on a bond between two like atoms of a non-metal or metalloid to those atoms.", "Electrons between the atoms, as in an electride, count as an atom's unless the density has a maximum there.", "The values leave out spin–orbit coupling."], "values": {"mean_charges_e": {"Ca": 1.45, "Pt": -0.65, "Ga": 0.6, "B": 0.37}, "mean_basin_volumes_Å3": {"Ca": 13.1, "Pt": 22.1, "Ga": 12.9, "B": 5.2}}, "structure": {"cell": {"a": 5.621, "c": 19.376}, "sites": [["Ca", "6c", 0, 0, 0.2903], ["Pt", "18h", 0.1601, 0.8399, 0.103], ["Ga", "3a", 0, 0, 0], ["B", "3b", 0, 0, 0.5]], "relaxed_in": "r²SCAN", "starting_structure": "a calculated one from the Alexandria database"}, "ground_state": {"method": "r²SCAN", "program": "our DFT code", "energy_above_hull_meV_per_atom": 45, "magnetic_order": "none"}, "run_times": {"this_property": ["Our DFT code, r²SCAN single point with Bader charges (10 atoms, 675 k-points): 31 s on 4 vCPUs (AMD EPYC)."]}}